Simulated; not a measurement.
{"formula": "Eu2PdH4", "space_group": "Pnma", "property": "Mössbauer parameters", "of": {"nucleus": "151Eu"}, "method": {"name": "r²SCAN", "program": "dft", "known_error": "In our tests its isomer shifts missed 26 measured ones by 1.3 mm/s on average, of a range of 14."}, "notes": ["The parameters are for atoms at rest. Velocities are for the γ ray of 21.54 keV. The coupling is eQVzz, for the ground level's tabulated quadrupole moment Q of +903 mb (Stone, IAEA, INDC(NDS)-0833, 2021). A site's number counts its element's sites in the structure's order.", "The isomer shift is against EuF₃, from the density at the nucleus by a straight line that is fitted to the measured shifts of 26 sites. It spreads the shifts of Eu(II) about half as widely again as they are measured. For Eu(III) it has held only in oxides and a fluoride. Beside Cl and Br, r²SCAN left that ion partly divalent, and its shift 4 mm/s too low. We haven't compared this nucleus's calculated couplings with measured ones.", "Spin–orbit coupling is left out, which can move the gradients at and beside Eu. In our tests it moved some heavy elements' by next to nothing, and Bi's in Bi₂Se₃ by over half.", "The gradients are those of the magnetic state, whose order, uneven filling of the orbitals or slight distortion can give a site a gradient or an asymmetry that the structure's symmetry forbids.", "The remaining notes are on the crystal's structure and ground state.", "r²SCAN can make the volume of a compound of divalent Eu 5% too small.", "r²SCAN puts europium's filled 4f states too high, so the real gap may be much wider than r²SCAN's.", "r²SCAN can choose the wrong magnetic order, or give one to a crystal that really has none."], "values": {"sites": {"Eu1": {"isomer_shift_mm_per_s": -10.2, "quadrupole_coupling_mm_per_s": -4.55, "Vzz_1e21_V_per_m2": -3.62, "asymmetry": 0.04, "Vzz_axis": "towards a neighbouring H"}, "Eu2": {"isomer_shift_mm_per_s": -10.5, "quadrupole_coupling_mm_per_s": 3.02, "Vzz_1e21_V_per_m2": 2.4, "asymmetry": 0.64, "Vzz_axis": "at 33° to its shortest bond (to H)"}}, "mean_isomer_shift_mm_per_s": -10.3}, "structure": {"cell": {"a": 7.444, "b": 5.382, "c": 9.489}, "sites": [["Eu", "4c", 0.0093, 0.25, 0.1692], ["Eu", "4c", 0.3505, 0.25, 0.9092], ["Pd", "4c", 0.2612, 0.25, 0.5853], ["H", "4c", 0.173, 0.25, 0.4071], ["H", "4c", 0.4989, 0.25, 0.6024], ["H", "8d", 0.1758, 0.5257, 0.6571]], "relaxed_in": "r²SCAN", "starting_structure": "a measured one, of the deuterated compound, from the Crystallography Open Database"}, "ground_state": {"method": "r²SCAN", "program": "dft", "energy_above_hull_meV_per_atom": 26, "magnetic_order": "ferromagnetic"}, "notes_on_the_results": {"notes": ["No hyperfine field is given, since in our tests at Eu and Gd its contact part was 3 to 8 times the whole measured field."]}, "run_times": {"this_property": ["r²SCAN single point with electric field gradients (28 atoms, 108 k-points, spin-polarised): 51 s on 16 vCPUs (AMD EPYC)."]}}